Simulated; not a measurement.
{"formula": "Tl3UF8", "space_group": "I4/mmm", "property": "magnetic ground state among collinear orders", "method": {"name": "r²SCAN+U (U = 1 eV on uranium)", "program": "dft", "known_error": "On oxides and halides of Ce and uranium we have tested it on only two measured magnets, which are too few to give its error."}, "notes": ["The moments are spins alone, and a site's is that within a sphere whose radius is about 0.4 of its atom's shortest bond.", "The values with spin–orbit coupling rest on a further run, with no atom moved and the spins started along c. All the others leave it out. A small change in an actinide's spin doesn't show that the coupling matters little.", "The moments on uranium are the spins alone, without the orbital moment, which opposes the spin and is usually as large or larger. The real moments on uranium, and their order, may be quite different, or they may vanish.", "In our tests on UO₂, CeO₂ and CeF₃, the gap in r²SCAN+U was about 1 to 3 eV too narrow (against the measured gaps in Chen and Kaltsoyannis, J. Phys. Chem. C 126, 11426, 2022; Lukens et al., Chemical Science, 2023; and Itoh et al., Journal of Luminescence, 2009).", "With spin–orbit coupling a gap in r²SCAN+U is usually too narrow, so it needn't be nearer the real one than the gap without."], "caution": "Some of these results are doubtful; see the notes after them.", "values": {"magnetic_order": "ferromagnetic", "kind_of_order_is_decided_in_this_method": false, "net_moment_μB_per_formula_unit": 1.0, "magnetisation_T": 0.051, "site_moments_μB": {"U": 0.88}, "with_spin_orbit": {"sizes_of_spin_moments_μB": {"U": 0.81}, "net_spin_moment_μB_per_formula_unit": 0.93}, "without_it_on_the_same_k_points": {"sizes_of_spin_moments_μB": {"U": 0.88}, "net_spin_moment_μB_per_formula_unit": 1.0}, "list_of_orders": [{"order": "spins opposed in all of the U–U pairs at 6.15 Å and half at 7.48 Å", "energy_meV_per_magnetic_atom": -0.2}, {"order": "spins opposed in none of the U–U pairs at 6.15 Å and all at 7.48 Å", "energy_meV_per_magnetic_atom": -0.1}, {"order": "parallel spins", "energy_meV_per_magnetic_atom": 0}, {"order": "spins opposed in half of the U–U pairs at 6.15 Å and half at 7.48 Å", "energy_meV_per_magnetic_atom": 0.0}]}, "structure": {"cell": {"a": 6.148, "c": 12.18}, "sites": [["Tl", "2a", 0, 0, 0], ["Tl", "4d", 0, 0.5, 0.25], ["U", "2b", 0, 0, 0.5], ["F", "16m", 0.2069, 0.2069, 0.3953]], "relaxed_in": "r²SCAN+U (U = 1 eV on uranium)", "starting_structure": "a calculated one, made by putting other elements into a structure from the Materials Project or the Crystallography Open Database and relaxing it with the learned potential PET-OMat"}, "ground_state": {"method": "r²SCAN+U", "program": "dft", "energy_above_hull_meV_per_atom": 4}, "notes_on_the_results": {"notes": ["By their coarse meshes of k-points, the list's energies can be several meV off.", "The lowest orders that were compared lie within 1 meV per magnetic atom of each other, so in this method the crystal would order only below about 10 K, if at all, unless other pairs of spins couple more strongly.", "The magnetic order is undecided, since the lowest states are too close to rank with confidence. One of them has opposed spins and no net moment, and the values are for another.", "No state is clearly lower than this one, of those found from five collinear starts. The list's distances and energies, per U, are from rougher runs with fewer k-points, on the structure relaxed from parallel spins. With the full k-points, and relaxed only where that promised a gain, the best other state lies 0.1 meV per U lower. That is so slight that parallel spins are shown by convention. The gap depends on the order: in r²SCAN+U and on the same k-points, another state, with opposed spins and no net moment, has a gap that is 0.12 eV wider. The list leaves out the state without moments, which lies at +855.", "The electrons with a U may settle in several states, and this is the lowest that a search found in this cell. The orbitals with a U have less symmetry than the starting structure, and the atoms were free to follow. A run that starts from free atoms' orbitals, with high parallel spins, ends instead in a metal. That lies 33 meV per atom above the lowest state that a search of the orbitals finds, with both on a starting guess that a learned potential had relaxed and DFT hadn't."]}}